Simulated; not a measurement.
{"formula": "ZnInF3", "space_group": "Cmcm", "property": "refractive index and optical absorption", "method": {"name": "r²SCAN+rVV10 by independent particles, moved to HSE06's gap, without excitons, local fields, phonons or spin–orbit coupling", "program": "dft", "known_error": "In our tests on 54 crystals with direct gaps over 1.2 eV, it missed the refractive index measured below the gap by 3% on average, while Abbe numbers were about a quarter too high, and absorption near the edge was often only half the measured."}, "notes": ["Local fields would lower the index and the absorption most for light polarised perpendicular to its layers. In our tests on four layered semiconductors, that index less the one within the layers was 0.2 to 0.6 too high, so a large birefringence may be half the real one, and a small one many times too small or of the wrong sign.", "The onsets share the error of HSE06's gap. In our tests on 31 oxides and halides of Zn, Cd, Ga, In, Ge, Sn or Sb, HSE06's gap was nearly always narrower than the measured one, by 0.55 eV on average.", "Coordinates of k are in the reciprocal axes of the conventional cell."], "caution": "Some of these results are doubtful; see the notes after them.", "values": {"refractive_index_at_long_wavelengths": 4.4, "electronic_permittivity": 31.4, "refractive_index_at_589_nm": 1.3, "refractive_index_at_589_nm_by_polarisation": {"along a": 0.14, "along b": 1.88, "along c": 1.89}, "birefringence_at_long_wavelengths": 7.427, "birefringence_at_589_nm": 1.748, "abbe_number": null, "onset_of_direct_absorption_at_1_per_μm_eV": 0.61, "onset_above_band_gap_eV": 0.01, "onset_of_direct_absorption_at_10_per_μm_eV": 0.61, "direct_absorption_at_589_nm_per_μm": null, "efficiency_of_an_ideal_solar_cell_0.5_μm_thick_by_direct_absorption_percent": 19.1}, "structure": {"cell": {"a": 3.033, "b": 12.036, "c": 7.933}, "sites": [["Zn", "4a", 0, 0, 0], ["In", "4c", 0, 0.2834, 0.25], ["F", "4c", 0, 0.9673, 0.25], ["F", "8f", 0, 0.3876, 0.514]], "relaxed_in": "r²SCAN+rVV10", "starting_structure": "a calculated one from the Alexandria database"}, "ground_state": {"method": "r²SCAN+rVV10", "program": "dft", "energy_above_hull_meV_per_atom": 62, "magnetic_order": "none"}, "notes_on_the_results": {"notes": ["Every transition is moved up by 0.18 eV, which makes the least direct gap 0.61 eV, as in HSE06. That is also its band gap, to within 0.02 eV.", "The transition across r²SCAN+rVV10's least direct gap, at a point near k = (0.5, 0.52, 0.38), is allowed: its Kane energy 2|p|²/m is 2.44 eV, as a mean over polarisations (7.1 along a, 0.02 along b and 0.14 along c). Another strong transition lies only 0.08 eV higher, and isn't counted.", "Up to 8 eV, the mean ε₂, smoothed, has peaks of 91 at 0.7 eV and 3.6 at 5.8 eV.", "Light of 589 nm lies above the direct gap, so the index there is the real part of a complex one, which we haven't tested and which can change fast with the wavelength. The mean index doesn't rise from 656 nm to 486, where it is 1.31 and 1.31, so it has no Abbe number.", "The mean indices, the absorption, its onsets and the efficiency are from n and k averaged over the three principal polarisations, whose permittivities are the eigenvalues of the complex tensor. The electronic permittivity is the mean of those eigenvalues in the static limit, and so needn't be the mean index squared. At 589 nm the three polarisations have indices of 0.14, 1.88 and 1.89, and coefficients 4πk/λ of 69, 0.13 and 0.05 per μm. Where the polarisations differ much, a real film or powder can be far from their mean, depending on its grains' size and orientation. For the first polarisation, ε₁ is negative, and a flat face would reflect 95% of the light, so the coefficient says how fast light dies away inside the crystal, and not how much of a beam is absorbed. No mean absorption is given at that wavelength, since at least one polarisation both absorbs and has a negative ε₁, with a reflectance of over 90%, so its coefficient is no fair measure of its absorption. Strong transitions at lower photon energies push at least one polarisation's ε₁ near or below zero there. Local fields and those transitions' lifetimes would move and weaken that resonance, so the values at this wavelength are only rough.", "Sunlight (AM1.5G) offers 62.0 mA/cm² above the band gap of 0.61 eV, of which a film 500 nm thick on a mirror, with no reflection at its front, absorbs 61.7. With only the radiative loss of a perfect absorber with that gap, a film's efficiency would be 19.1%.", "At photon energies where a polarisation has a negative ε₁ and an ε₂ under 0.05, it reflects light and hardly absorbs it, so its k counts as zero in the absorption, the onsets and the efficiency. Part of the solar current comes from photon energies at which a polarisation has a negative ε₁, and a flat face would reflect over 90% of its light. Leaving those k out would lower the efficiency from 19.1 to 3.9%.", "Where absorption is strong near so narrow a direct gap, a small error in that gap changes the index greatly, even at long wavelengths. So the index, the permittivity and any birefringence may be far off.", "The remaining notes are on the crystal's structure and ground state.", "In r²SCAN+rVV10, a gap as narrow as this crystal's is often half the real one, or less."]}, "run_times": {"this_property": ["HSE06 single point with band energies (10 atoms, 108 k-points, bands at 5 k-points): 30 s on 16 vCPUs (AMD EPYC).", "r²SCAN+rVV10 single point with independent-particle optics, 2 runs (10 atoms, 270 k-points): 25 s (1 k-point for the optics, 13 empty bands) and 11 min (32 empty bands) on 4 vCPUs (AMD EPYC).", "Together these used 53 vCPU-minutes."]}}